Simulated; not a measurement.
{"formula": "LiSrLaTeO6", "space_group": "F-43m", "property": "electric field gradients and quadrupole couplings", "method": {"name": "r²SCAN", "program": "dft", "known_error": "In our tests on 74 crystals, 83 quadrupole couplings of various elements lay typically 10% from the measured ones, and within 25% four times in five, though small ones can be far off."}, "notes": ["The gradients are for atoms at rest. Vzz is the tensor's principal value of largest size. A coupling is the size of eQVzz/h, for the isotope's tabulated quadrupole moment Q (Stone, IAEA, INDC(NDS)-0833, 2021).", "Spin–orbit coupling is left out, which can move the gradients at and beside Te. In our tests it moved some heavy elements' by next to nothing, and Bi's in Bi₂Se₃ by over half.", "The remaining notes are on the crystal's structure and ground state.", "The gap in r²SCAN is typically 20 to 30% too narrow, by our tests."], "structure": {"cell": {"a": 7.866}, "sites": [["Li", "4a", 0, 0, 0], ["Sr", "4c", 0.25, 0.25, 0.25], ["La", "4d", 0.75, 0.75, 0.75], ["Te", "4b", 0.5, 0.5, 0.5], ["O", "24f", 0.2576, 0, 0]], "relaxed_in": "r²SCAN", "starting_structure": "a calculated one from the Alexandria database"}, "values": {"sites": {"Li": {"Vzz_1e21_V_per_m2": 0.0}, "Sr": {"Vzz_1e21_V_per_m2": 0.0}, "La": {"Vzz_1e21_V_per_m2": 0.0}, "Te": {"Vzz_1e21_V_per_m2": 0.0}, "O": {"Vzz_1e21_V_per_m2": 7.88, "asymmetry": 0.46, "Vzz_axis": "along ⟨100⟩ (along its bonds to Li and Te)", "isotope": "17O", "quadrupole_coupling_size_MHz": 4.88, "highest_NQR_line_MHz": 1.41}}}, "ground_state": {"method": "r²SCAN", "program": "dft", "energy_above_hull_meV_per_atom": 16, "magnetic_order": "none"}, "notes_on_the_results": {"notes": ["By Löwdin's projections, O's p orbital along the axis of Vzz holds 1.55 electrons, and the two across it 1.75 each on average. These counts move charge from anions to cations, so they compare only between sites with like neighbours, and to about 0.03 electron. In our tests such counts followed large changes of a gradient, but not always those of about 10%."]}, "run_times": {"this_property": ["r²SCAN single point with electric field gradients (10 atoms, 7×7×7 k-mesh): 7 s on 4 vCPUs (Intel Xeon).", "r²SCAN single point (10 atoms, 7×7×7 k-mesh): 12 s on 4 vCPUs (Intel Xeon).", "Together these used 76 vCPU-seconds."]}}